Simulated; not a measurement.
{"title": "Co-reactant's ligand exchange, on α-cristobalite SiO₂(101) with 4.9 single silanols per nm²: first SiH₂(NHtBu)₂ binds at O–H and loses NHtBu as tBuNH₂; and in this step H₂O replaces the grafted group's H with OH, releasing H₂", "sort": "co-reactant's ligand exchange", "process": "Steps of this sort occur in a co-reactant's half-cycle of atomic layer deposition. These molecules and this surface are one of many combinations that were calculated for comparison, and need not be a working process.", "equation": "O–SiH₂(NHtBu)* + H₂O → O–SiH(NHtBu)(OH)* + H₂", "notation": "A star marks what is bound to the surface. The atoms before a grafted atom count the surface's hydrogens that its ligands have taken, and it may be bonded to more. NHtBu is tert-butylamido.", "surface": "α-cristobalite SiO₂(101) with 4.9 single silanols per nm², carrying the product of O–H* + SiH₂(NHtBu)₂ → O–SiH₂(NHtBu)* + tBuNH₂. Its Si atom is bonded to one O of the face's own", "molecules": ["SiH₂(NHtBu)₂, bis(tert-butylamino)silane (BTBAS)", "H₂O, water", "H₂, hydrogen"], "series": [{"series": "on α-cristobalite SiO₂(101) with 4.9 single silanols per nm²: first SiH₂(NHtBu)₂ binds at O–H and loses NHtBu as tBuNH₂; and in this step H₂O replaces the grafted group's L with OH, releasing HL", "what_changes": "which ligand L reacts", "here": "H"}, {"series": "on α-cristobalite SiO₂(101) with 4.9 single silanols per nm²: first SiH₂(NHtBu)₂ binds at O–H and loses NHtBu as tBuNH₂; and in this step HY replaces the grafted group's H with Y, releasing H₂", "what_changes": "the molecule HY", "here": "H₂O"}], "method": {"slab": "The slab was cut from the bulk crystal, with two sheets of tetrahedra. Its lowest layers are held at the bulk's places, and their cut bonds are capped with H. Its top was annealed with the learned potential PET-MAD-S 1.6, and r²SCAN+rVV10 then chose among several forms. The cell has r²SCAN+rVV10's own lattice constants. For this record DFT relaxed all but the 40 held atoms of the slab's 129 (Si₃₃C₄H₂₇NO₆₄), in a periodic cell of 12.86 by 12.86 Å at 99° (1.63 nm²) that is 27.5 Å high. Any DFT that went into making the slab beforehand, as for its lattice constants, was done in our DFT code, another plane-wave PAW code.", "dft": "Plane-wave PAW DFT in VASP 6.6.1, with a cutoff of 500 eV, the Γ point alone, Gaussian smearing of 0.01 eV and a dipole correction. Each gas is one molecule in a box, at the same cutoff. The PAW datasets are VASP's C_GW_new, H_GW, N_GW_new, O_GW_new and Si, whose projectors are applied in real space on slabs. Structures were converged on r²SCAN+rVV10's own forces, to 0.03 eV/Å unless a doubt says otherwise, by our optimiser, in which a learned potential only chooses the next point. Each energy is then a single point from a fresh start, with its total moment held at a whole number. Where a closed shell on a slab had orbitals that polarise easily, or a narrow gap, a start with opposed moments was tried too, and a triplet if that won, if the gap was narrow or, in r²SCAN+rVV10, if one atom had filled and empty levels close together. A molecule with a small gap was tried at other total moments. Other methods began from r²SCAN+rVV10's moments, and on a slab kept an open shell's total. The lowest state is given, and that search can miss a lower one. The values in HSE06-D3(BJ), rev-vdW-DF2 and RPBE are such single points on r²SCAN+rVV10's structures, and not those methods' own minima or saddles. RPBE has no dispersion term, so can put a state that dispersion binds, as it does a large adsorbed molecule, far too high. Short launches in RPBE start each run, seed its spins, and print the charges of r²SCAN+rVV10's orbitals, which they then hold still. Their energies and forces, of which VASP can warn, aren't used.", "search": "Paths were searched with the potential PET-MAD (PET-MAD-S 1.6, learned from r²SCAN without spin), with D3(BJ) added. From 5 choices of reacting atoms it relaxed 209 poses with the bonds half made, tried to climb from 33 of them to saddles, and drove the bonds from 20 other starts, and found 46 paths, repeats included. The choices were of these sorts: at the grafted Si, with the molecule's hydrogen going straight to the H; at the grafted Si, with the molecule's proton passed on by an OH bonded to one Si. A second learned potential made 175 further searches for saddles and relaxed 200 poses of the adsorbed gas. 10 of the lowest paths were then tried in DFT. The record gives one that runs downhill from the gas if there is one, and otherwise the lowest, preferring those without side reactions. Each saddle has a negative curvature in DFT, and was followed down on both sides. A lower path, or another reaction altogether, may exist. Any barrier between the gas and the path's start wasn't searched for in DFT.", "clusters": "A value “on a cluster” is the slab's in HSE06-D3(BJ), plus the named method's less HSE06-D3(BJ)'s on H11NO3Si2, which is cut from each structure around the reacting atoms, with H on its 5 cut bonds. A gas is its own cluster. Those runs are PySCF's, all-electron and scalar-relativistic (X2C), with density fitting and no counterpoise correction. The functionals are in x2c-TZVPPall with added diffuse functions, and the VV10 and rVV10 terms are evaluated on densities that were converged without them. CCSD(T) is on restricted Hartree–Fock orbitals in x2c-TZVPPall, with a frozen core, and without the empty natural orbitals that MP2 and HSE06 hardly fill. MP2 adds those orbitals and the step to x2c-QZVPPall with diffuse functions, without extrapolating. Whatever the cluster leaves out, such as most of a molecule's binding by dispersion, stays the hybrid's. As a test of the cut, the change from r²SCAN+rVV10 to HSE06-D3(BJ) in the barrier differs by 0.04 eV between cluster and slab, or 3% of that value. In six other cases, ωB97M-V's values on a cluster lay a mean 0.07 eV (6%) from its values on the whole slab in our DFT code, mostly binding more, and 0.19 eV (25%) for one adsorption.", "zero_point_terms": "They are harmonic, from the vibrations of 12 atoms at and around the reacting bonds, with all the others held. Each is for r²SCAN+rVV10's own states, and needn't suit a method whose value is between others. DFT's are from central differences of 0.03 Å, which soften the turning of an X–H, so that a free H₂'s or HF's reads up to about 200i cm⁻¹. "}, "known_errors": ["This sort of step missed our check against measurements. Against 4 measured apparent activation energies, of silanes with silica's OH and of water with Al–CH₃, with zero-point terms added, r²SCAN+rVV10 was off by 0.27 eV on average (31% of their mean size), and too low in 2. On the same structures the error was 0.26 eV (30%) in HSE06-D3(BJ), 0.28 eV (33%) in rev-vdW-DF2, 0.48 eV (56%) in RPBE. Of 5 differences over 0.3 eV between those cases, r²SCAN+rVV10 had the right sign in 3, and was off by 0.45 eV (55%) on average. One reference was measured in supercritical CO₂, and one is our slope through two measured rates. No barrier of a metal precursor, or on a nitride, was checked. As a rough test of energies, one molecule's ligand exchanges in r²SCAN+rVV10 released this share of a whole cycle's measured heat, which includes the film's condensation: 72% for Al₂O₃. These checks, and any counts of repeated searches, are from calculations in our DFT code, another code. On our DFT code's structures for 81 cases, VASP's barriers and energies differed from that code's by a mean 0.016 eV in r²SCAN+rVV10 (1.4% of their mean size), by 0.009 eV or less in HSE06-D3(BJ) and RPBE (under 1%), and by 0.031 eV in rev-vdW-DF2 (3%). In the 38 quickest of 64 cases that were repeated whole, r²SCAN+rVV10's values differed by a median 0.013 eV (1%). But three of those searches ended with another path or site, and had values up to fourfold, or 1.5 eV, apart.", "In 97 random steps of this kind, searched with one potential, a second search with twice the tries found a path more than 0.1 eV lower, or one with no barrier, in 16, where barriers averaged 0.9 eV. Three slower ones hadn't ended, and neither search can find a mechanism that wasn't among its routes.", "In our DFT code, a finer k-mesh moved barriers and reaction energies by under 0.01 eV on average (under 1%), and by 0.17 eV at most.", "Energies are electronic ones, extrapolated to no smearing, with no zero-point, thermal or entropy terms and no spin–orbit coupling. They hold for this slab and coverage, and the slab's size wasn't varied for this case."], "doubts": ["Some of these results are doubtful; see the notes after them."], "reacting_bonds": {"site_and_mechanism": "at the grafted Si, with the molecule's proton passed on by an OH bonded to one Si", "bonds_to_form": ["Si112–O130", "H131–O97", "H108–H114"], "bonds_to_break": ["O130–H131", "O97–H108", "Si112–H114"]}, "outcome": "One saddle was found on the path.", "values": [{"quantity": "barrier", "definition": "The energy of the saddle less that of the adsorbed complex. The path itself starts 0.73 eV above the latter, and no barrier between those two was calculated.", "eV": {"r²SCAN+rVV10": 1.61, "CCSD(T) on a cluster": 2.0, "HSE06-D3(BJ)": 1.74, "rev-vdW-DF2": 1.61, "RPBE": 1.63, "ωB97M-V on a cluster": 1.93}, "agreement": "The slab's 3 methods with dispersion span 0.13 eV, or 8% of r²SCAN+rVV10's value.", "zero_point_term_to_add_eV": {"r²SCAN+rVV10": -0.12}}, {"quantity": "saddle's energy from the gas", "definition": "The energy of the saddle less that of the reactants apart. It's negative where the saddle lies below the gas's level.", "eV": {"r²SCAN+rVV10": 0.82, "CCSD(T) on a cluster": 1.25, "HSE06-D3(BJ)": 0.98, "rev-vdW-DF2": 0.87, "RPBE": 1.24, "ωB97M-V on a cluster": 1.17}, "agreement": "The slab's 3 methods with dispersion agree on the sign, and span 0.16 eV, or 20% of r²SCAN+rVV10's value. RPBE, without dispersion, has the same sign as r²SCAN+rVV10.", "zero_point_term_to_add_eV": {"r²SCAN+rVV10": -0.01}}, {"quantity": "reverse barrier", "definition": "The energy of the saddle less that of the path's end.", "eV": null, "withheld_because": ["The path's end lies far above the products apart, with the same bonds, so it's a strained form, and not the product at rest."]}, {"quantity": "adsorption energy", "definition": "The energy of the adsorbed complex less that of the reactants apart. It's negative where the gas binds, before it reacts. Only places near the reacting sites were searched.", "eV": {"r²SCAN+rVV10": -0.78, "CCSD(T) on a cluster": -0.75, "HSE06-D3(BJ)": -0.76, "rev-vdW-DF2": -0.73, "RPBE": -0.39, "ωB97M-V on a cluster": -0.76}, "agreement": "The slab's 3 methods with dispersion agree on the sign, and span 0.05 eV, or 6% of r²SCAN+rVV10's value. RPBE, without dispersion, has the same sign as r²SCAN+rVV10.", "zero_point_term_to_add_eV": {"r²SCAN+rVV10": 0.11}}, {"quantity": "reaction energy", "definition": "The energy of the products apart less that of the reactants apart. It's negative where the step releases energy. The surface after was relaxed from this path's end, and may not be in its lowest form.", "eV": {"r²SCAN+rVV10": -1.24, "CCSD(T) on a cluster": -1.14, "HSE06-D3(BJ)": -1.08, "rev-vdW-DF2": -1.14, "RPBE": -0.84, "ωB97M-V on a cluster": -1.16}, "agreement": "The slab's 3 methods with dispersion agree on the sign, and span 0.16 eV, or 13% of r²SCAN+rVV10's value. RPBE, without dispersion, has the same sign as r²SCAN+rVV10.", "zero_point_term_to_add_eV": {"r²SCAN+rVV10": -0.13}}, {"quantity": "reaction energy to the lowest product found", "definition": "The same equation's energy, to the lowest product of a separate search over sites and conformers, which a learned potential proposed and DFT relaxed. No path to that product was calculated. This case's series take this value. Its route or site, before it relaxed: at the grafted Si, with the molecule's hydrogen going straight to the H. In it Si112 is bonded to H114, O104, O130 and N119; O130 is bonded to H132 and Si112.", "eV": {"r²SCAN+rVV10": -1.34, "HSE06-D3(BJ)": -1.17, "rev-vdW-DF2": -1.23, "RPBE": -0.93}, "agreement": "The slab's 3 methods with dispersion agree on the sign, and span 0.17 eV, or 13% of r²SCAN+rVV10's value. RPBE, without dispersion, has the same sign as r²SCAN+rVV10."}, {"quantity": "reaction energy before anything leaves", "definition": "The energy of the path's end less that of the reactants apart.", "eV": null, "withheld_because": ["The path's end lies far above the products apart, with the same bonds, so it's a strained form, and not the product at rest."]}, {"quantity": "desorption energy of what leaves", "definition": "The energy of the products apart less that of the path's end. It includes the surface's relaxation afterwards, and no barrier to it was searched for.", "eV": null, "withheld_because": ["The path's end lies far above the products apart, with the same bonds, so it's a strained form, and not the product at rest."]}], "rate_constants": {"about": "log₁₀ of rates in s⁻¹ over one saddle at one site, by harmonic transition-state theory. Each takes its method's energies, and r²SCAN+rVV10's quantum vibrations of the atoms that the zero-point terms cover, with those under 50 cm⁻¹ raised to that. The spread is that of the methods with dispersion. It isn't the whole error, since tunnelling, other paths, anharmonic motion and the other atoms' entropy are left out. None is given where a barrier is too low for the theory, or from a molecule that the method binds by under 3kT. They haven't been checked against measurements, and aren't rates of growth or etching.", "tables": [{"of": "From the gas over the saddle. It's for a free site and an ideal gas at 1 Torr, and holds while adsorbed molecules mostly desorb again. None is given where they would mostly fill the site.", "rates": [{"celsius": 100, "log10_per_second": {"r²SCAN+rVV10": -9.3, "CCSD(T) on a cluster": -15.0, "HSE06-D3(BJ)": -11.4, "rev-vdW-DF2": -10.0, "RPBE": -15.0, "ωB97M-V on a cluster": -14.0}, "spread_in_decades": 5.7}, {"celsius": 200, "log10_per_second": {"r²SCAN+rVV10": -7.2, "CCSD(T) on a cluster": -11.7, "HSE06-D3(BJ)": -8.8, "rev-vdW-DF2": -7.7, "RPBE": -11.6, "ωB97M-V on a cluster": -10.9}, "spread_in_decades": 4.5}, {"celsius": 300, "log10_per_second": {"r²SCAN+rVV10": -5.8, "CCSD(T) on a cluster": -9.5, "HSE06-D3(BJ)": -7.2, "rev-vdW-DF2": -6.2, "RPBE": -9.5, "ωB97M-V on a cluster": -8.8}, "spread_in_decades": 3.7}, {"celsius": 400, "log10_per_second": {"r²SCAN+rVV10": -4.8, "CCSD(T) on a cluster": -8.0, "HSE06-D3(BJ)": -6.0, "rev-vdW-DF2": -5.2, "RPBE": -7.9, "ωB97M-V on a cluster": -7.4}, "spread_in_decades": 3.2}]}, {"of": "From the adsorbed complex over the saddle. The molecule can desorb instead, so this doesn't rank gases by how readily they react.", "rates": [{"celsius": 100, "log10_per_second": {"r²SCAN+rVV10": -8.0, "CCSD(T) on a cluster": -13.3, "HSE06-D3(BJ)": -9.9, "rev-vdW-DF2": -8.0, "RPBE": -8.3, "ωB97M-V on a cluster": -12.4}, "spread_in_decades": 5.3}, {"celsius": 200, "log10_per_second": {"r²SCAN+rVV10": -3.9, "CCSD(T) on a cluster": -8.1, "HSE06-D3(BJ)": -5.4, "rev-vdW-DF2": -3.9, "RPBE": -4.1, "ωB97M-V on a cluster": -7.3}, "spread_in_decades": 4.2}, {"celsius": 300, "log10_per_second": {"r²SCAN+rVV10": -1.2, "CCSD(T) on a cluster": -4.7, "HSE06-D3(BJ)": -2.4, "rev-vdW-DF2": -1.2, "RPBE": -1.4, "ωB97M-V on a cluster": -4.0}, "spread_in_decades": 3.5}, {"celsius": 400, "log10_per_second": {"r²SCAN+rVV10": 0.7, "CCSD(T) on a cluster": -2.3, "HSE06-D3(BJ)": -0.4, "rev-vdW-DF2": 0.7, "RPBE": 0.5, "ωB97M-V on a cluster": -1.7}, "spread_in_decades": 3.0}]}]}, "notes": ["HSE06-D3(BJ)'s exact exchange is on VASP's coarser grid (PRECFOCK = Fast). "], "states": {"about": "All of these are r²SCAN+rVV10's, unless a key names another method. An atom's number is its place in the cell, and a bonded neighbour is any atom within about 1.3 times the sum of the covalent radii, which at a saddle can be a mere contact. Energies count from the surface before the step, with any arriving gas far away. An imaginary wavenumber is from DFT's curvature along a direction that the optimiser's model gave, so its size is roughly a lower limit. Stiff vibrations are the harmonic ones above 1300 cm⁻¹, of the atoms around the reacting bonds alone. A slab's gap and edges are those of the whole thin slab at its k-points, surface states and underside included, so they aren't the material's own. Where a molecule has no bound empty level, its LUMO is a state of its box. The dipole is the whole cell's, and is positive where its positive end is on top. Bader's charges are from VASP's smooth valence density, in basins that critic2 found, and in tests lay up to 0.23 e from those of our DFT code (about 6% of Si's, and 10% of H's). ", "in_order": [{"state": "the surface before the step", "is": "a minimum", "lengths_Å": {"H108–H114": 4.09, "O97–H108": 0.97, "Si112–H114": 1.48}, "stiff_vibrations_per_cm": [1354, 2215, 2222, 3390, 3726], "bonded_neighbours_Å": {"O97": "H108 0.97, Si73 1.63", "H108": "O97 0.97", "Si112": "H113 1.48, H114 1.48, O104 1.63, N119 1.74", "H114": "Si112 1.48"}, "bader_charges_e": {"O97": -1.48, "H108": 0.68, "Si112": 2.89, "H114": -0.65}, "gap_eV": {"r²SCAN+rVV10": 5.27, "HSE06-D3(BJ)": 6.1}, "band_edges_from_the_vacuum_eV": {"r²SCAN+rVV10": {"highest_filled": -6.45, "lowest_empty": -1.18}, "HSE06-D3(BJ)": {"highest_filled": -7.13, "lowest_empty": -1.03}}, "dipole_e_Å": 0.26}, {"state": "the arriving gas", "is": "a molecule of H₂O", "lengths_Å": {"O130–H131": 0.96}, "stiff_vibrations_per_cm": [1629, 3778, 3882], "bonded_neighbours_Å": {"O130": "H131 0.96, H132 0.96", "H131": "O130 0.96"}, "bader_charges_e": {"O130": -1.25, "H131": 0.62}, "homo_lumo_gap_eV": {"r²SCAN+rVV10": 7.19, "HSE06-D3(BJ)": 7.95}}, {"state": "the adsorbed complex", "is": "a minimum off the path, the lowest that was found with the gas whole, which may lie at another site", "energy_eV": -0.78, "lengths_Å": {"O130–H131": 0.99, "H131–O98": 1.7, "O130–H109": 1.76}, "stiff_vibrations_per_cm": [1357, 1662, 2215, 2229, 3238, 3371, 3709, 3834], "bonded_neighbours_Å": {"O98": "H101 1.03, Si74 1.63", "H109": "O105 0.98", "O130": "H132 0.96, H131 0.99", "H131": "O130 0.99"}, "bader_charges_e": {"O98": -1.51, "H109": 0.71, "O130": -1.33, "H131": 0.69, "sum over the atoms from the gas": 0.02}, "gap_eV": {"r²SCAN+rVV10": 5.51, "HSE06-D3(BJ)": 6.24}, "dipole_e_Å": 0.53}, {"state": "the path's start", "is": "a minimum", "energy_eV": -0.05, "lengths_Å": {"Si112–O130": 2.89, "H131–O97": 3.75, "H108–H114": 1.76, "O130–H131": 0.97, "O97–H108": 0.96, "Si112–H114": 1.48}}, {"state": "the saddle", "is": "a saddle", "energy_eV": 0.82, "lengths_Å": {"Si112–O130": 1.78, "H131–O97": 1.25, "H108–H114": 0.97, "O130–H131": 1.15, "O97–H108": 1.21, "Si112–H114": 1.7}, "angles_deg": {"H131–O130–Si112": 116, "H114–Si112–O130": 83, "O130–H131–O97": 154, "H108–O97–H131": 80, "O97–H108–H114": 164, "Si112–H114–H108": 122}, "imaginary_wavenumber_per_cm": 1014, "stiff_vibrations_per_cm": [1331, 1350, 1623, 1840, 2084, 2171, 3486, 3758], "bonded_neighbours_Å": {"O97": "H108 1.21, H131 1.25, Si73 1.62", "H108": "H114 0.97, O97 1.21", "Si112": "H113 1.49, H114 1.70, O104 1.63, O130 1.78, N119 1.75", "H114": "H108 0.97, Si112 1.70", "O130": "H132 0.97, H131 1.15, Si112 1.78", "H131": "O130 1.15, O97 1.25"}, "bader_charges_e": {"O97": -1.43, "H108": 0.46, "Si112": 3.03, "H114": -0.53, "O130": -1.45, "H131": 0.68}, "gap_eV": {"r²SCAN+rVV10": 5.25, "HSE06-D3(BJ)": 6.06}, "dipole_e_Å": 0.32}, {"state": "the path's end", "is": "a minimum", "energy_eV": -0.59, "lengths_Å": {"Si112–O130": 1.65, "H131–O97": 0.98, "H108–H114": 0.74, "O130–H131": 1.71, "O97–H108": 2.4, "Si112–H114": 2.85}, "stiff_vibrations_per_cm": [1335, 2260, 3440, 3478, 3682, 4440], "bonded_neighbours_Å": {"O97": "H131 0.98, Si73 1.61", "H108": "H114 0.74", "Si112": "H113 1.47, O104 1.62, O130 1.65, N119 1.73", "H114": "H108 0.74", "O130": "H132 0.97, Si112 1.65", "H131": "O97 0.98"}, "bader_charges_e": {"O97": -1.51, "H108": -0.03, "Si112": 3.05, "H114": 0.02, "O130": -1.5, "H131": 0.7}, "gap_eV": {"r²SCAN+rVV10": 5.37, "HSE06-D3(BJ)": 6.2}, "dipole_e_Å": 0.37}, {"state": "the surface after the step", "is": "a minimum", "lengths_Å": {"Si112–O130": 1.65, "H131–O97": 0.98, "O130–H131": 1.73}, "stiff_vibrations_per_cm": [1373, 2287, 3367, 3431, 3761], "bonded_neighbours_Å": {"O97": "H131 0.98, Si73 1.61", "Si112": "H113 1.47, O104 1.62, O130 1.65, N119 1.73", "O130": "H132 0.97, Si112 1.65", "H131": "O97 0.98"}, "bader_charges_e": {"O97": -1.55, "Si112": 3.05, "O130": -1.49, "H131": 0.73}, "gap_eV": {"r²SCAN+rVV10": 5.49, "HSE06-D3(BJ)": 6.35}, "band_edges_from_the_vacuum_eV": {"r²SCAN+rVV10": {"highest_filled": -6.65, "lowest_empty": -1.16}, "HSE06-D3(BJ)": {"highest_filled": -7.37, "lowest_empty": -1.02}}, "dipole_e_Å": 0.27}, {"state": "the leaving gas", "is": "a molecule of H₂", "lengths_Å": {"H108–H114": 0.74}, "stiff_vibrations_per_cm": [4376], "bonded_neighbours_Å": {"H108": "H114 0.74", "H114": "H108 0.74"}, "bader_charges_e": {"H108": -0.03, "H114": 0.03}, "homo_lumo_gap_eV": {"r²SCAN+rVV10": 10.86, "HSE06-D3(BJ)": 11.46}}]}, "structures": {"about": "Positions in Å of the reacting groups and the atoms that hold them, with the vacuum along +z. The slab is periodic in its plane, so two bonded atoms may be printed a cell apart. The minima and saddles are r²SCAN+rVV10's.", "the path's start": "Si73 4.97 7.40 12.40; O97 5.32 7.84 13.92; O104 4.78 11.67 14.22; H108 5.09 8.70 14.28; Si112 4.58 11.07 15.72; H113 5.23 11.93 16.72; H114 5.06 9.67 15.74; N119 2.86 10.94 16.04; O130 7.46 11.04 15.45; H131 7.92 10.21 15.23; H132 7.68 11.64 14.73", "the saddle": "Si73 4.91 7.36 12.36; O97 4.88 7.89 13.89; O104 4.96 11.77 14.32; H108 4.19 8.87 14.06; Si112 4.65 10.69 15.50; H113 5.38 11.35 16.61; H114 3.85 9.74 14.34; N119 3.02 10.63 16.13; O130 5.80 9.33 15.48; H131 5.60 8.52 14.69; H132 6.74 9.51 15.64", "the path's end": "Si73 4.94 7.35 12.46; O97 4.94 7.53 14.06; O104 5.03 11.96 14.36; H108 3.78 9.61 13.77; Si112 5.12 11.01 15.67; H113 5.79 11.81 16.71; H114 4.08 10.00 13.22; N119 3.56 10.44 16.12; O130 5.98 9.64 15.35; H131 5.35 8.30 14.50; H132 6.91 9.62 15.11"}, "notes_on_the_results": {"doubts": ["The path's start lies 0.73 eV above the adsorbed complex. No path up to it was converged, so a higher saddle may lie there. Or a much easier way may start from that complex."]}, "run_times": ["search for the lowest product with the learned potential PET-MAD and D3(BJ), 2 runs (132 to 145 atoms): 641 to 955 s each on 16 vCPUs (AMD EPYC, Intel Xeon).", "first guesses at the step's saddles with the learned potential PET-MAD and D3(BJ), 2 runs (132 to 145 atoms): 593 to 638 s each on 16 vCPUs (AMD EPYC).", "relaxations with a learned potential, and not DFT, 3 runs (129 to 132 atoms): 39 to 52 s each on one shared H100.", "checks of the proposed structures with the learned potential PET-MAD and D3(BJ), 3 runs (132 to 145 atoms): 40 to 248 s each on 8 vCPUs (AMD EPYC, Intel Xeon).", "search for the step's paths with the learned potential PET-MAD and D3(BJ) (132 atoms): 6,318 s on 16 vCPUs (Intel Xeon).", "searches for saddles and their ends with a learned potential, and not DFT, 3 runs (132 atoms): 38 to 231 s each on one shared H100.", "single points of a molecule or a capped cluster in HSE06-D3(BJ), ωB97M-V, r²SCAN+rVV10, in a triple-zeta basis, in PySCF, 7 runs (2 to 17 atoms): 7 to 139 s each on 8 vCPUs (AMD EPYC, Intel Xeon).", "CCSD(T) of a molecule or a capped cluster in a triple-zeta basis, with MP2 in a quadruple-zeta one, in PySCF, 7 runs (2 to 17 atoms): 7 to 240 s each on 8 vCPUs (AMD EPYC, Intel Xeon)."]}